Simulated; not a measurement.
{"formula": "ZnMnBr4", "space_group": "R-3m", "property": "electric field gradients and quadrupole couplings", "method": {"name": "r²SCAN+U+rVV10 (U = 1.7 eV on Mn)", "program": "dft", "known_error": "In our tests on 74 crystals, none a known magnet or with a U, 83 quadrupole couplings lay typically 10% from the measured ones, but small ones can be far off, and in four salts with nearly degenerate d orbitals Fe's Mössbauer splittings were mostly 1.6 to 3 times too large."}, "notes": ["The gradients are for atoms at rest. Vzz is the tensor's principal value of largest size. A coupling is the size of eQVzz/h, for the isotope's tabulated quadrupole moment Q (Stone, IAEA, INDC(NDS)-0833, 2021). A site's number counts its element's sites in the structure's order.", "The gradients are those of the magnetic state, whose order, uneven filling of the orbitals or slight distortion can give a site a gradient or an asymmetry that the structure's symmetry forbids. Where it makes a site's atoms differ, the largest is given. An NQR line leaves out the hyperfine field of that order, which would split it.", "The remaining notes are on the crystal's structure and ground state.", "In our tests on five chlorides and bromides, the gap in r²SCAN with a U was up to 1.5 eV too narrow.", "r²SCAN+U+rVV10 can choose the wrong magnetic order, or give one to a crystal that really has none."], "caution": "The crystal's structure or ground state is in some doubt; see the notes after the results.", "structure": {"cell": {"a": 3.787, "c": 37.467}, "sites": [["Zn", "3a", 0, 0, 0], ["Mn", "3b", 0, 0, 0.5], ["Br", "6c", 0, 0, 0.208], ["Br", "6c", 0, 0, 0.3721]], "relaxed_in": "r²SCAN+U+rVV10 (U = 1.7 eV on Mn)", "starting_structure": "a calculated one, made by putting other elements into a structure from the Materials Project or the Crystallography Open Database and relaxing it with the learned potential PET-OMat"}, "values": {"sites": {"Zn": {"Vzz_1e21_V_per_m2": 0.42, "asymmetry": 0.01, "isotope": "67Zn", "quadrupole_coupling_size_MHz": 1.23, "highest_NQR_line_MHz": 0.368}, "Mn": {"Vzz_1e21_V_per_m2": -0.116, "asymmetry": 0.44, "isotope": "55Mn", "quadrupole_coupling_size_MHz": 0.922, "highest_NQR_line_MHz": 0.267}, "Br1": {"Vzz_1e21_V_per_m2": -0.88, "asymmetry": 0.27, "Vzz_axis": "at 56° to its shortest bond (to Mn)", "isotope": "79Br", "quadrupole_coupling_size_MHz": 6.58, "highest_NQR_line_MHz": 3.33}, "Br2": {"Vzz_1e21_V_per_m2": -7.04, "asymmetry": 0.0, "Vzz_axis": "along c", "isotope": "79Br", "quadrupole_coupling_size_MHz": 52.5, "highest_NQR_line_MHz": 26.3}}}, "ground_state": {"method": "r²SCAN+U+rVV10", "program": "dft", "energy_above_hull_meV_per_atom": 25, "magnetic_order": "antiferromagnetic"}, "notes_on_the_results": {"notes": ["By Löwdin's projections, Br1's p orbital along the axis of Vzz holds 1.87 electrons, and the two across it 1.85 each on average; Br2's p orbital along the axis of Vzz holds 1.89 electrons, and the two across it 1.84 each on average. These counts move charge from anions to cations, so they compare only between sites with like neighbours, and to about 0.03 electron. In our tests an imbalance of under 0.2 electron followed the gradient poorly.", "The remaining notes are on the crystal's structure and ground state.", "In its magnetic order, a distortion shifts atoms by up to 0.01 Å, which is averaged out in the structure that is given."]}, "run_times": {"this_property": ["r²SCAN+U+rVV10 single point with electric field gradients (24 atoms, 128 k-points, spin-polarised): 50 s on 16 vCPUs (Intel Xeon).", "r²SCAN+U+rVV10 single point (24 atoms, 128 k-points, spin-polarised): 74 s on 16 vCPUs (Intel Xeon).", "Together these used 33 vCPU-minutes."]}}